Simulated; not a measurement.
{"material": "amorphous SiO₂/largely crystalline HfO₂ with an oxide layer of 50% Ac and 50% Ce, at 3.6×10¹⁴ cations/cm²", "family": "thinner and thicker dipole layers between amorphous silica and largely crystalline hafnia", "design": {"dopant": "Ce", "codopant": "Ac", "share": 50, "cations": 4}, "added_cations_1e14_per_cm2": {"Ac": 1.81, "Ce": 1.81}, "method": "Learned potentials made this structure. NEP89 quenched the two films, and PET-MAD relaxed them, and then, with every mass set to 25 u, melted the middle of the stack at 5000 K, held it at 3200 K for 4.5 ps, cooled it to 1400 K in 9 ps and then to 100 K, and relaxed it. r²SCAN at 500 eV (PAW, Γ point, dipole correction) then relaxed it for up to 12 steps, towards 0.12 eV/Å. Atoms tagged 0 stayed where the potentials put them, and those tagged 2 moved as one body. The undoped stacks' and crystalline oxides' values were calculated beforehand in the DFT code, with the same PAW files. A threshold shift is the vacuum step of a blank, which is the same stack with a layer of HfO₂, less this stack's. The blank's layer has as many cations as this one. What HSE06 adds to the blank is taken from a blank with eight. No cell was tested for whether bonds still join the silica to the hafnia.", "check_against_measurements": "At this dose the method failed its check. With La, Al and Y, mean shifts from the blank were 0.165 V off, where predicting no shift gives 0.166, though the three came out in the measured order. From the stack with no layer, which wasn't the check's zero, they were 0.05 V off. The measured values were interpolated or scaled from other doses, and the other elements and quantities are unchecked at this one. No measured shift was compared for Ac. No measured shift was compared for Ce.", "limits": "There is no silicon channel, gate metal or fixed charge, and the layer was put at the interface by hand. The potentials have no explicit long-range electrostatics. PET-MAD's energies favour large dipoles more than r²SCAN's do, so it probably exaggerates differences between layers. The slab's free faces can set its gap. The melt's height is fixed by an assumed volume for each oxide, which the added thickness mostly repeats.", "note": "This is one small glass. Its step scatters from glass to glass by 0.6 to 1.2 V, depending on the layer, so only the mean of many is a prediction. A state's shares are as the DFT code divides it among the atoms, and another division would give other shares.", "zero_of_the_shifts": "The blank only adds HfO₂ to HfO₂, which should shift nothing, yet its vacuum step lies 0.21 ± 0.05 V from that of the stack with no layer, for an unknown cause. So the zero of these shifts is unsure by about that much, and those from the blank were mostly more negative than the measured ones.", "threshold_shift_of_all_cells_V": {"mean": -0.385, "standard_error": 0.079, "cells": 124, "mean_from_the_stack_with_no_layer": -0.179}, "r2SCAN": {"vacuum_step_hafnia_less_silica_eV": -1.959, "slab_gap_eV": 0.886, "highest_filled_state_shares": {"Si": 0.01, "O": 0.94, "Hf": 0.04, "Ac": 0.01, "Ce": 0.0}, "lowest_empty_state_shares": {"Si": 0.0, "O": 0.05, "Hf": 0.0, "Ac": 0.0, "Ce": 0.95}, "threshold_shift_V": -0.257, "largest_force_left_eV_per_angstrom": 0.084, "dopants": {"Ac": {"effective_coordination_number": 6.15, "oxygen_bond_angstrom": 2.54, "share_of_its_oxygens_on_Si": 0.33, "share_of_its_oxygens_on_Hf": 0.75}, "Ce": {"effective_coordination_number": 4.64, "oxygen_bond_angstrom": 2.26, "share_of_its_oxygens_on_Si": 0.33, "share_of_its_oxygens_on_Hf": 0.83}}, "Si_O_Si_bridges": 43, "oxygens_on_one_Si": 10, "O_O_bonds": 0}, "structure_from_the_learned_potentials": {"cell_angstrom": [10.5, 10.5, 28.0], "elements": "Si O Si Si Si O O Si O O Si O O O O O Si O Si O O O O Si O Si Si O O O O Si O O O Si Si Si O O O Si Si Si Si O Si O O O O O O Si O O Si O O O O O O O O O Si O O Si O O Hf Hf O O O O Hf O Hf O O O O O O O Hf O O O O Hf Hf O O O Hf Hf O O Hf Hf O O O Hf O O O O O O O Hf Hf O Hf O O O O O O O O Hf O Hf O Hf Hf O O Hf O Hf O Hf O Hf Hf O O Ac Ac O O Ce O O Ce O O", "tags": "00010100000110000111010101100011010000111011011010101100001101001110101121222121112211121121222212212221221122112221221111221112121121122122111111111111111", "positions_angstrom": [[4.517, 4.554, 6.046], [3.075, 4.313, 6.74], [4.161, 9.939, 6.064], [8.957, 7.414, 11.902], [8.043, 7.101, 6.129], [4.385, 0.51, 10.029], [4.951, 3.144, 5.39], [3.866, 0.668, 8.544], [1.1, 3.578, 8.406], [8.564, 9.489, 8.495], [5.426, 1.963, 6.407], [8.821, 0.766, 10.44], [8.499, 2.45, 12.432], [9.339, 2.092, 8.135], [1.422, 2.11, 6.299], [8.844, 5.83, 5.533], [1.598, 0.598, 6.88], [9.28, 8.699, 10.922], [5.666, 0.219, 10.978], [6.784, 9.702, 10.401], [9.036, 8.365, 6.191], [4.95, 10.017, 12.252], [6.899, 2.22, 6.972], [0.886, 0.449, 12.91], [2.257, 0.732, 8.358], [6.745, 5.688, 10.91], [8.388, 9.76, 10.07], [7.51, 6.721, 7.627], [4.508, 1.939, 7.761], [8.569, 0.456, 6.238], [10.12, 6.587, 12.706], [3.386, 5.982, 14.556], [5.689, 4.797, 7.153], [2.412, 10.45, 12.676], [2.621, 10.382, 5.844], [6.006, 6.187, 7.926], [9.541, 4.578, 6.248], [8.461, 1.982, 6.753], [3.956, 1.975, 13.033], [5.919, 6.007, 9.529], [4.253, 7.274, 14.078], [9.264, 9.726, 7.028], [3.895, 0.357, 13.15], [0.306, 6.014, 14.093], [1.624, 3.633, 6.854], [3.968, 10.213, 14.653], [9.498, 1.993, 11.227], [5.227, 0.574, 5.592], [6.946, 4.084, 11.036], [0.638, 4.596, 5.989], [9.785, 3.322, 10.341], [5.017, 7.252, 7.205], [3.826, 4.48, 14.114], [4.648, 3.073, 14.042], [9.304, 4.631, 7.882], [4.519, 5.859, 5.055], [5.155, 7.275, 5.578], [0.322, 10.137, 7.072], [8.006, 8.068, 13.054], [0.108, 4.514, 14.545], [6.736, 7.377, 5.194], [0.258, 9.472, 13.197], [4.384, 8.617, 5.157], [4.37, 9.854, 7.703], [8.831, 3.583, 17.362], [8.221, 6.378, 10.89], [6.932, 2.88, 12.12], [8.979, 3.137, 5.732], [6.872, 6.381, 15.438], [10.008, 3.449, 8.767], [6.017, 6.232, 12.226], [6.262, 1.661, 11.315], [3.69, 2.989, 21.424], [1.927, 4.606, 18.914], [8.934, 1.578, 20.939], [3.692, 1.617, 22.899], [1.943, 4.107, 21.122], [8.635, 6.49, 17.792], [0.192, 2.993, 21.42], [6.747, 8.904, 15.272], [5.429, 10.077, 18.961], [6.128, 3.378, 13.436], [5.439, 1.579, 20.938], [3.688, 6.877, 22.87], [6.705, 0.683, 13.927], [0.021, 8.633, 19.192], [7.106, 8.717, 19.26], [1.945, 9.364, 21.11], [5.33, 4.797, 19.046], [10.481, 7.085, 15.32], [7.191, 4.438, 22.943], [0.199, 3.568, 19.363], [3.687, 4.435, 22.945], [0.194, 8.247, 21.391], [5.439, 5.585, 22.508], [8.939, 4.104, 21.128], [7.245, 3.927, 19.366], [3.697, 9.673, 22.929], [8.944, 0.323, 22.516], [10.404, 7.624, 17.311], [5.439, 4.105, 21.132], [0.193, 4.438, 22.937], [7.194, 8.244, 21.395], [3.79, 2.236, 17.47], [0.19, 6.877, 22.862], [5.436, 6.832, 20.916], [3.698, 0.741, 18.973], [9.126, 4.821, 18.861], [5.448, 9.362, 21.113], [1.943, 6.837, 20.912], [2.246, 3.648, 17.226], [5.264, 8.906, 17.249], [7.188, 1.619, 22.9], [0.195, 9.675, 22.929], [0.193, 1.618, 22.89], [8.861, 10.005, 18.944], [3.695, 8.245, 21.392], [7.188, 6.878, 22.871], [7.2, 2.343, 17.667], [2.274, 1.025, 16.873], [5.533, 3.573, 17.51], [7.31, 0.828, 19.021], [8.935, 6.834, 20.913], [7.197, 9.674, 22.934], [10.344, 0.714, 18.392], [3.723, 3.37, 19.327], [0.403, 9.511, 16.016], [1.942, 5.585, 22.501], [0.532, 1.237, 14.267], [7.188, 2.991, 21.426], [5.51, 0.993, 17.391], [7.072, 7.62, 17.006], [8.94, 5.585, 22.503], [0.501, 5.856, 18.233], [3.513, 5.87, 18.98], [5.446, 0.323, 22.517], [1.947, 1.581, 20.937], [5.772, 0.222, 15.491], [8.943, 9.362, 21.111], [1.946, 0.323, 22.514], [3.808, 8.672, 19.323], [3.865, 7.375, 17.704], [6.264, 7.322, 13.877], [4.634, 2.283, 15.454], [0.412, 1.385, 11.699], [0.297, 2.699, 16.083], [8.797, 10.1, 14.529], [1.924, 6.386, 13.896], [5.767, 6.428, 17.999], [1.849, 8.829, 14.883], [8.724, 8.963, 17.17], [2.037, 8.221, 17.278], [1.787, 10.282, 18.594], [7.875, 1.213, 16.218], [3.339, 6.174, 16.152]]}, "structure_after_r2SCAN": {"cell_angstrom": [10.5, 10.5, 28.0], "elements": "Si O Si Si Si O O Si O O Si O O O O O Si O Si O O O O Si O Si Si O O O O Si O O O Si Si Si O O O Si Si Si Si O Si O O O O O O Si O O Si O O O O O O O O O Si O O Si O O Hf Hf O O O O Hf O Hf O O O O O O O Hf O O O O Hf Hf O O O Hf Hf O O Hf Hf O O O Hf O O O O O O O Hf Hf O Hf O O O O O O O O Hf O Hf O Hf Hf O O Hf O Hf O Hf O Hf Hf O O Ac Ac O O Ce O O Ce O O", "tags": "00010100000110000111010101100011010000111011011010101100001101001110101121222121112211121121222212212221221122112221221111221112121121122122111111111111111", "positions_angstrom": [[4.517, 4.554, 6.046], [3.075, 4.313, 6.74], [4.161, 9.939, 6.064], [8.825, 7.567, 11.986], [8.043, 7.101, 6.129], [4.33, 0.53, 10.044], [4.951, 3.144, 5.39], [3.866, 0.668, 8.544], [1.1, 3.578, 8.406], [8.564, 9.489, 8.495], [5.426, 1.963, 6.407], [8.707, 0.86, 10.398], [8.349, 2.517, 12.444], [9.339, 2.092, 8.135], [1.422, 2.11, 6.299], [8.844, 5.83, 5.533], [1.598, 0.598, 6.88], [9.196, 8.814, 10.979], [5.58, 0.288, 11.032], [6.716, 9.786, 10.446], [9.036, 8.365, 6.191], [4.83, 10.143, 12.327], [6.899, 2.22, 6.972], [0.766, 0.581, 12.984], [2.257, 0.732, 8.358], [6.644, 5.801, 10.965], [8.318, 9.832, 10.059], [7.51, 6.721, 7.627], [4.508, 1.939, 7.761], [8.569, 0.456, 6.238], [9.969, 6.769, 12.84], [3.243, 6.186, 14.654], [5.689, 4.797, 7.153], [2.279, 10.583, 12.69], [2.621, 10.382, 5.844], [6.006, 6.187, 7.926], [9.541, 4.578, 6.248], [8.461, 1.982, 6.753], [3.784, 2.124, 13.122], [5.891, 6.072, 9.536], [4.096, 7.438, 14.08], [9.264, 9.726, 7.028], [3.752, 0.498, 13.201], [0.123, 6.226, 14.246], [1.624, 3.633, 6.854], [3.761, 10.38, 14.723], [9.352, 2.073, 11.231], [5.227, 0.574, 5.592], [6.825, 4.196, 11.112], [0.638, 4.596, 5.989], [9.713, 3.376, 10.339], [5.017, 7.252, 7.205], [3.683, 4.669, 14.228], [4.481, 3.237, 14.118], [9.304, 4.631, 7.882], [4.519, 5.859, 5.055], [5.155, 7.275, 5.578], [0.322, 10.137, 7.072], [7.847, 8.253, 13.103], [-0.109, 4.74, 14.717], [6.736, 7.377, 5.194], [0.141, 9.602, 13.354], [4.384, 8.617, 5.157], [4.37, 9.854, 7.703], [8.594, 3.813, 17.493], [8.12, 6.494, 10.996], [6.778, 2.983, 12.177], [8.979, 3.137, 5.732], [6.686, 6.556, 15.491], [10.008, 3.449, 8.767], [5.886, 6.388, 12.253], [6.124, 1.752, 11.375], [3.436, 3.351, 21.561], [1.682, 4.861, 19.025], [8.679, 1.94, 21.076], [3.438, 1.979, 23.036], [1.689, 4.469, 21.259], [8.402, 6.727, 17.88], [-0.063, 3.355, 21.557], [6.495, 9.079, 15.328], [5.193, 10.345, 19.083], [5.96, 3.512, 13.483], [5.184, 1.941, 21.075], [3.434, 7.239, 23.007], [6.454, 0.882, 14.063], [-0.229, 8.919, 19.299], [6.859, 9.02, 19.416], [1.691, 9.726, 21.247], [5.086, 5.043, 19.15], [10.287, 7.34, 15.442], [6.936, 4.8, 23.08], [-0.045, 3.85, 19.493], [3.433, 4.797, 23.082], [-0.06, 8.609, 21.528], [5.184, 5.947, 22.645], [8.685, 4.466, 21.265], [6.992, 4.182, 19.486], [3.442, 10.035, 23.066], [8.689, 0.685, 22.653], [10.151, 7.869, 17.438], [5.184, 4.467, 21.27], [-0.062, 4.8, 23.074], [6.939, 8.606, 21.532], [3.553, 2.492, 17.582], [-0.064, 7.239, 22.999], [5.182, 7.194, 21.053], [3.445, 1.03, 19.106], [8.88, 5.065, 18.964], [5.194, 9.724, 21.25], [1.689, 7.199, 21.049], [2.006, 3.892, 17.343], [5.059, 9.154, 17.364], [6.934, 1.981, 23.037], [-0.059, 10.037, 23.066], [-0.062, 1.98, 23.027], [8.602, 10.254, 19.027], [3.44, 8.607, 21.529], [6.934, 7.24, 23.008], [6.963, 2.584, 17.773], [2.055, 1.249, 16.98], [5.281, 3.817, 17.621], [7.076, 1.103, 19.159], [8.68, 7.196, 21.05], [6.943, 10.036, 23.071], [10.108, 0.977, 18.521], [3.476, 3.649, 19.449], [0.158, 9.747, 16.191], [1.688, 5.947, 22.638], [0.472, 1.369, 14.349], [6.934, 3.353, 21.563], [5.268, 1.235, 17.523], [6.83, 7.805, 17.044], [8.686, 5.947, 22.64], [0.266, 6.128, 18.357], [3.267, 6.14, 19.11], [5.191, 0.685, 22.654], [1.692, 1.943, 21.074], [5.532, 0.419, 15.627], [8.689, 9.724, 21.248], [1.692, 0.685, 22.652], [3.561, 8.971, 19.443], [3.646, 7.635, 17.852], [6.098, 7.493, 13.906], [4.448, 2.473, 15.551], [0.239, 1.454, 11.761], [0.06, 2.849, 16.21], [8.564, 10.292, 14.627], [1.745, 6.585, 14.076], [5.541, 6.672, 18.11], [1.617, 9.065, 15.025], [8.446, 9.189, 17.268], [1.826, 8.474, 17.376], [1.554, 10.536, 18.703], [7.636, 1.405, 16.363], [3.24, 6.461, 16.246]]}, "run_times": ["melt and quench of 2 cells with the learned potential PET-MAD, 64 runs (155 atoms): 1,849 to 4,348 s each on 4 vCPUs (AMD EPYC, Intel Xeon).", "r²SCAN relaxation, 128 runs (155 atoms): 403 to 8,822 s each on 16 vCPUs (AMD EPYC, Intel Xeon).", "HSE06 single point, 4 runs (155 atoms): 722 to 1,228 s each on 16 vCPUs (AMD EPYC, Intel Xeon)."]}